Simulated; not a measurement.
{"formula": "C14H8O3", "space_group": "C2/c", "property": "refractive index and optical absorption", "method": {"name": "r²SCAN+rVV10 by independent particles, moved to HSE06's gap, without excitons, local fields, phonons or spin–orbit coupling", "program": "dft", "known_error": "In our tests on three crystals of molecules or rare-gas atoms the refractive index was 6 to 9% too high, partly because their relaxed cells are denser than the measured ones."}, "notes": ["Local fields, which are strong in a molecule or a molecular ion, would lower the index most along its bonds, and can halve the birefringence, though they hardly changed a carbonate's.", "The onsets rest on HSE06's gap, which is too narrow in such crystals, and leave out excitons, which lower a real edge and so take back much of that error, or reverse it. In our two tests, that gap lay 0.3 and 0.4 eV above the measured edge of absorption.", "The remaining notes are on the crystal's structure and ground state.", "In a crystal of molecules, the gap in r²SCAN+rVV10 was typically 35 to 45% narrower than by G₀W₀ in our tests."], "structure": {"cell": {"a": 14.308, "b": 9.513, "c": 7.502, "beta": 116.03}, "sites": [["C", "4e", 0, 0.0135, 0.25], ["C", "4e", 0, 0.8668, 0.25], ["C", "8f", 0.0531, 0.3669, 0.8445], ["C", "8f", 0.08, 0.2143, 0.8913], ["C", "8f", 0.085, 0.0819, 0.401], ["C", "8f", 0.0843, 0.2345, 0.4038], ["C", "8f", 0.1632, 0.1456, 0.0395], ["C", "8f", 0.1648, -0.0023, 0.0422], ["H", "8f", 0.0482, 0.4211, 0.9686], ["H", "8f", 0.1132, 0.422, 0.8192], ["H", "8f", 0.2295, 0.0567, 0.6583], ["H", "8f", 0.2265, 0.2021, 0.1555], ["O", "4e", 0, 0.3, 0.25], ["O", "8f", 0.1477, 0.3112, 0.5247]], "relaxed_in": "r²SCAN+rVV10", "starting_structure": "a measured one from the Crystallography Open Database"}, "values": {"refractive_index_at_long_wavelengths": 1.97, "electronic_permittivity": 3.88, "refractive_index_at_589_nm": 2.12, "refractive_index_at_589_nm_by_polarisation": {"at 31° from c": 1.56, "at 57° from a": 2.25, "along b": 2.46}, "birefringence_at_long_wavelengths": 0.651, "birefringence_at_589_nm": 0.9, "abbe_number": 5.7, "onset_of_direct_absorption_at_1_per_μm_eV": 2.86, "onset_above_band_gap_eV": 0.04, "onset_of_direct_absorption_at_10_per_μm_eV": 2.92, "direct_absorption_at_589_nm_per_μm": 0, "efficiency_of_an_ideal_solar_cell_0.5_μm_thick_by_direct_absorption_percent": 6.2}, "ground_state": {"method": "r²SCAN+rVV10", "program": "dft", "energy_above_hull_meV_per_atom": 193, "magnetic_order": "none"}, "notes_on_the_results": {"notes": ["Every transition is moved up by 0.60 eV, which makes the least direct gap 2.86 eV, as in HSE06. The band gap in HSE06 is 2.82 eV, and without phonons nothing is absorbed between the two.", "The transition across r²SCAN+rVV10's least direct gap, at Γ, is allowed: its Kane energy 2|p|²/m is 1.05 eV, as a mean over polarisations.", "Some polarisation reaches 1 per μm at 2.86 eV, and at 4.05 eV all of them do, a spread of 1.19 eV. The first polarisation lies along b and the last at 29° from c, 90° apart.", "Up to 10 eV, the mean ε₂, smoothed by 0.1 eV, has 5 peaks, of which the lowest in energy and the most prominent are 4.5 at 3.1 eV, 3.6 at 4.2 eV, 3.3 at 4.8 eV and 5.1 at 6.2 eV.", "Sunlight (AM1.5G) offers 3.0 mA/cm² above the band gap of 2.82 eV, of which a film 500 nm thick on a mirror, with no reflection at its front, absorbs 2.7. With only the radiative loss of a perfect absorber with that gap, a film's efficiency would be 6.2%.", "The remaining notes are on the crystal's structure and ground state.", "Its volume ends 7% smaller than in the measured structure from which it began. The calculation leaves out thermal and zero-point expansion."]}, "run_times": {"this_property": ["HSE06 single point with band energies (50 atoms, 3×3×3 k-mesh, bands at 5 k-points): 35 s on 16 vCPUs (AMD EPYC).", "r²SCAN+rVV10 single point with independent-particle optics (50 atoms, 36 k-points, 198 bands, k·p interpolation between the k-points): 32 s on 16 vCPUs (AMD EPYC).", "r²SCAN+rVV10 single point with independent-particle optics (50 atoms, 36 k-points, 1 k-point for the optics, 64 empty bands): 21 s on 16 vCPUs (AMD EPYC).", "Together these used 23 vCPU-minutes."]}}